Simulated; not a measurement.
{"formula": "CsZnScTe2Se", "space_group": "Cmcm", "property": "relaxed structure and formation energy", "method": {"name": "r²SCAN+rVV10", "program": "dft"}, "notes": ["A learned potential took the relaxation's first steps, and DFT finished it. No distortion of lower symmetry was looked for, except any that an order of spins or orbitals brings, so the crystal may be unstable against one.", "The values with spin–orbit coupling rest on a further run, with no atom moved. All the others leave it out.", "The hull is built from a list of measured and predicted phases of these elements, in the same method. Most of those were relaxed by a learned potential and then loosely by DFT, which in a few left the potential's cell as it was.", "In our tests the cohesive energies of 22 transition metals missed by 0.4 eV per atom on average, and a compound carries its elements' errors in proportion.", "Our list of phases has no other structure of this formula, so none was compared.", "The gap in r²SCAN+rVV10 is typically 20 to 30% too narrow, by our tests.", "With spin–orbit coupling a gap in r²SCAN+rVV10 is usually too narrow, so it needn't be nearer the real one than the gap without."], "structure": {"cell": {"a": 4.155, "b": 16.461, "c": 10.866}, "sites": [["Cs", "4c", 0, 0.2646, 0.25], ["Zn", "4c", 0, 0.5379, 0.25], ["Sc", "4a", 0, 0, 0], ["Te", "8f", 0, 0.3785, 0.5465], ["Se", "4c", 0, 0.952, 0.25]], "relaxed_in": "r²SCAN+rVV10", "before_relaxation": {"source": "a calculated one from the Open Quantum Materials Database", "space_group": "Cmcm", "cell": {"a": 4.216, "b": 16.873, "c": 10.93}, "sites": [["Cs", "4c", 0, 0.2613, 0.25], ["Zn", "4c", 0, 0.5345, 0.25], ["Sc", "4a", 0, 0, 0], ["Te", "8f", 0, 0.3816, 0.5464], ["Se", "4c", 0, 0.9502, 0.25]]}}, "values": {"formation_energy_eV_per_atom": -1.313, "energy_above_hull_meV_per_atom": 16, "cohesive_energy_eV_per_atom": 3.71, "band_gap_eV": 1.29, "gap_is_direct": true, "least_direct_gap_eV": 1.29, "density_g_per_cm3": 5.16, "volume_Å3_per_atom": 30.97, "magnetic_order": "none", "formation_energy_with_spin_orbit_eV_per_atom": -1.307, "band_gap_with_spin_orbit_eV": 1.13, "least_direct_gap_with_spin_orbit_eV": 1.13, "dimensions_of_bonding": 3, "is_polar": false, "nearest_neighbours_Å": {"Zn–Se": 2.51, "Zn–Te": 2.6, "Sc–Se": 2.83, "Cs–Se": 3.72}, "neighbours": {"Cs": "2 Se at 3.72 Å and 6 Te (2 at 3.73 and 4 at 3.84 Å)", "Zn": "2 Se at 2.51 Å and 2 Te at 2.60 Å [ZnSe₂Te₂ tetrahedron, angles 107 to 116°]", "Sc": "2 Se at 2.83 Å and 4 Te at 2.93 Å [ScSe₂Te₄ octahedron]", "Te": "1 Zn at 2.60 Å, 2 Sc at 2.93 Å and 3 Cs (1 at 3.73 and 2 at 3.84 Å)", "Se": "2 Zn at 2.51 Å (112° apart), 2 Sc at 2.83 Å and 2 Cs at 3.72 Å"}, "shortest_distances_of_other_pairs_Å": {"Zn–Sc": 3.48}, "lowest_mixture_of_other_formulas": [{"formula": "CsZnScTe3", "space_group": "Cmcm", "share_of_atoms": 0.4, "formation_energy_eV_per_atom": -1.2, "structure_is_from": "OQMD"}, {"formula": "CsSc3Se5", "space_group": "Pnma", "share_of_atoms": 0.3, "formation_energy_eV_per_atom": -1.97, "structure_is_by_analogy": true}, {"formula": "Cs2Zn3Te4", "space_group": "Ibam", "share_of_atoms": 0.3, "formation_energy_eV_per_atom": -0.86, "structure_is_by_analogy": true}], "energy_above_that_mixture_meV_per_atom": 16}, "notes_on_the_results": {"notes": ["Through its 2 Te and 2 Se, Zn shares edges with 4 Sc, and corners with 2 Zn (Zn–Se–Zn 112°). Through its 4 Te and 2 Se, Sc shares edges with 4 Zn and 2 Sc, and corners with 2 Sc (Sc–Se–Sc 148°). That count leaves out Cs.", "The formation energy is relative to bcc Cs, hcp Zn, hcp Sc (ferromagnetic in r²SCAN+rVV10, unlike the real metal; the moments lower that metal by about 40 meV per Sc atom), trigonal Te and trigonal Se.", "No moments survive from a start with parallel spins.", "The band gap is direct, at Γ."], "on_the_method": {"known_error": "On compounds with a large volume per atom in our tests, it missed measured formation enthalpies by 0.06 eV per atom and volumes by 1.7% on average. Its competing phases and elements may have used any of our builds. Put on one zero, their energies agreed within 0.13 meV per atom in nine of ten, but about one magnetic run in fifty ended in another state."}}, "run_times": {"relaxation_and_ground_state": ["The learned potential PET-MAD, first guess at the structure, which DFT may not use (12 atoms): 11 s on 4 vCPUs (AMD EPYC).", "r²SCAN+rVV10 single point, 3 runs (12 atoms): from 6 s (20 k-points) to 24 s (48 k-points, spin-polarised) on 4 vCPUs, summing to 51 s.", "r²SCAN+rVV10 relaxation (12 atoms, 48 k-points, 6 steps): 9 s on 16 vCPUs (Intel Xeon).", "r²SCAN+rVV10 single point with band energies (12 atoms, 48 k-points, bands at 49 k-points): 9 s on 16 vCPUs (AMD EPYC).", "r²SCAN+rVV10 single point with band energies (12 atoms, 48 k-points, bands at 8 k-points): 18 s on 4 vCPUs (Intel Xeon).", "r²SCAN+rVV10+SOC single point with band energies, 2 runs (12 atoms, 20 k-points): 9 s (bands at 8 k-points) and 15 s (with a search for the band edges over many further k-points) on 16 vCPUs (Intel Xeon).", "Together these used 17 vCPU-minutes."]}}